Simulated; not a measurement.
{"formula": "Y2NCl3", "space_group": "Pbcn", "property": "Bader charges", "method": {"name": "r²SCAN, with Bader's analysis of the density", "program": "our DFT code", "known_error": "In our tests on over 100 crystals, our DFT code's and VASP's mean charges of an element differed by 0.01 e in the median, and by about 0.3 e at most, in perchlorates, where our DFT code's match a calculation with all the electrons."}, "notes": ["A Bader charge is not an oxidation state: in a salt it's usually smaller, and in an alloy it also counts how the atoms share the space.", "Our own script averages the atoms' charges, and gives any maximum of the density on a bond between two like atoms of a non-metal or metalloid to those atoms.", "The remaining notes are on the crystal's structure and ground state.", "The gap of a halide in r²SCAN is typically 25 to 35% too narrow, by our tests."], "structure": {"cell": {"a": 12.832, "b": 6.686, "c": 6.115}, "sites": [["Y", "8d", 0.0915, 0.1706, 0.0086], ["N", "4c", 0, 0.9869, 0.25], ["Cl", "4c", 0, 0.4922, 0.25], ["Cl", "8d", 0.2236, 0.1345, 0.3865]], "relaxed_in": "r²SCAN", "starting_structure": "a calculated one from the Materials Cloud three-dimensional crystals database, as copied in the data set Massive Atomic Diversity"}, "values": {"mean_charges_e": {"Y": 2.1, "N": -1.82, "Cl": -0.79}, "mean_basin_volumes_Å3": {"Y": 14.3, "N": 17.1, "Cl": 28.5}}, "ground_state": {"method": "r²SCAN", "program": "our DFT code", "energy_above_hull_meV_per_atom": 0, "magnetic_order": "none"}, "run_times": {"this_property": ["Our DFT code, r²SCAN single point with Bader charges (24 atoms, 72 k-points): 14 s on 16 vCPUs (AMD EPYC)."]}}